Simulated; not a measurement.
{"formula": "NaNiO2", "space_group": "C2/m", "property": "relaxed structure and ground state", "method": {"name": "r²SCAN+U (U = 2.4 eV on Ni)", "program": "dft", "in_general": "The crystal is relaxed with density functional theory in a plane-wave PAW code, using r²SCAN+U, with spin. That is r²SCAN, a meta-GGA functional, with Dudarev's U of 1.4 eV on Ti, 1 eV on V, 1 eV on Cr, 1.7 eV on Mn, 2.5 eV on Fe, 2.3 eV on Co, 2.4 eV on Ni, 2.7 eV on Mo and 3 eV on W. DFT starts from a learned potential's guess (PET-MAD or PET-OMat) where that lies near the starting structure, and from the starting structure too where the guess goes far. A few collinear magnetic orders are tried wherever a moment survives, and the relaxation keeps the starting symmetry unless such an order, or an order of the orbitals, lowers it. All this is at 0 K, for perfectly ordered crystals, without zero-point energy, spin–orbit coupling or long-range dispersion forces. Each U acts on the metal's d orbitals, made orthogonal to its neighbours' orbitals. Shinagawa et al. fitted the values to oxides' enthalpies and cathodes' voltages (2026, arXiv:2611.35542), and we refitted V's and Fe's to measured enthalpies, since theirs act on other orbitals and are too strong on these. With a U the d electrons can settle in several states. So where a magnetic ion's electrons have a choice of orbitals, or a magnet has little or no gap, the DFT code searches for the lowest state within the cell. Where its orbitals have less symmetry than the crystal, the atoms are free to follow. Bonding puts some charge into orbitals that are formally empty, most often under 0.4 of an electron for each orbital and spin, but up to about 0.75 in those that point at the anions around trivalent or tetravalent Mn or Ni. So a d shell's printed occupations add up to more than its ion's count, by about 0.3 for a divalent ion in an oxide, 1 for a trivalent one, 2 for a tetravalent one, and 2 to 4.5 where it is formally empty.", "caveats": ["The reference energies of O₂, F₂, Cl₂ and each metal with a U, and most values of U, were fitted to measured formation enthalpies, which may have included this crystal's."]}, "caution": "Some of these results are doubtful; see the notes after them.", "structure": {"cell": {"a": 5.338, "b": 2.831, "c": 5.572, "beta": 110.92}, "sites": [["Na", "2a", 0, 0, 0], ["Ni", "2d", 0, 0.5, 0.5], ["O", "4i", 0.2136, 0, 0.6975]], "relaxed_in": "r²SCAN+U (U = 2.4 eV on Ni)", "starting_structure": "a measured one from the Crystallography Open Database", "before_relaxation": {"space_group": "C2/m", "cell": {"a": 5.33, "b": 2.86, "c": 5.59, "beta": 110.5}, "sites": [["Na", "2a", 0, 0, 0], ["Ni", "2d", 0, 0.5, 0.5], ["O", "4i", 0.222, 0, 0.705]]}}, "values": {"volume_Å3_per_atom": 9.83, "density_g_per_cm3": 4.8, "formation_energy_eV_per_atom": -1.359, "band_gap_eV": 0.73, "least_direct_gap_eV": 1.02, "magnetic_order": "antiferromagnetic", "net_spin_moment_μB_per_formula_unit": 0.0, "largest_atomic_spin_moment_μB": 0.99}, "measured": ["Measured at an unlisted temperature: a = 5.330 Å, b = 2.860 Å, c = 5.590 Å and β = 110.50° (Dyer et al., Journal of the American Chemical Society 76, 1499, 1954; COD 4124638). The relaxed volume is 1.5% smaller. In the measured cell, the relaxed fractional coordinates put every atom within 0.05 Å of its measured place."], "notes_on_the_results": {"notes": ["Relaxed NaNiO₂: space group C2/m, 4 atoms in the primitive cell, 9.83 Å³ per atom, 4.80 g/cm³", "Neighbours: Na has 6 O (4 at 2.31 and 2 at 2.35 Å) [NaO₆ octahedron, angles 76 to 104°]. Ni has 6 O (4 at 1.90 and 2 at 2.18 Å) [NiO₆ octahedron, uneven bonds, angles 84 to 96°]. O has 3 Ni (2 at 1.90 and 1 at 2.18 Å, the nearest two 96° apart) and 3 Na (2 at 2.31 and 1 at 2.35 Å). The shortest Na–Na distance is 2.83 Å, Ni–Ni 2.83 Å and Na–Ni 3.09 Å.", "Formation energy: −1.359 eV per atom, from bcc Na (space group Im-3m), Ni's fitted energy and O₂'s fitted energy.", "Magnetism: antiferromagnetic, with no net moment. Spins are parallel out to 2.83 Å, and opposed in all of the Ni–Ni pairs at 3.02 Å. The spins form alternating (100) layers, 2.5 Å apart. The moments within atomic spheres, whose radii are about 0.4 of each atom's shortest bond and so grow with it, are Ni ±0.99, O ±0.16 μB.", "This is the lowest state found from ten collinear starts. On the structure relaxed from parallel spins, rougher runs with fewer k-points give the states these energies in meV per Ni, by the share of Ni–Ni pairs that are opposed: this order (none at 2.83 Å, all at 3.02 Å and all at 5.44 Å), −4.3; none at 2.83 Å, all at 3.02 Å and none at 5.44 Å, −3.9; none at 2.83 Å, half at 3.02 Å and half at 5.44 Å, −0.8; parallel, 0; all at 2.83 Å, half at 3.02 Å and half at 5.44 Å, +2.7. With the full k-points, and relaxed only where that promised a gain, this state lies 4.3 meV per Ni below parallel spins. Relaxing this order promised next to no gain, so its structure is the one to which the parallel start relaxed. The list leaves out further states, from +0.4 up.", "Occupations of the d shells' natural orbitals, out of 1 for each spin, with U = 2.4 eV on Ni: Ni, majority 1.00 × 3, 0.99, 0.60 and minority 1.00 × 3, 0.35, 0.23.", "These electrons may settle in several states, and this is the lowest that a search found in this cell.", "Band gap (r²SCAN+U): 0.73 eV, indirect. The least direct gap is 1.02 eV. That is in the zone of the magnetic cell, which is twice as large as the crystal's primitive cell and folds its bands."]}, "run_times": {"this_calculation": ["r²SCAN+U single point, 21 runs: from 4 s (4 atoms, 320 k-points, spin-polarised, light settings) to 19 s (4 atoms, 980 k-points, spin-polarised) on 4 vCPUs, summing to 3.1 min.", "r²SCAN+U single point, 2 runs (spin-polarised): 4 s (16 atoms, 96 k-points, light settings) and 6 s (8 atoms, 490 k-points) on 16 vCPUs (AMD EPYC).", "r²SCAN+U search for the lowest filling of the orbitals, 3 runs (spin-polarised, light settings): from 6 s to 8 s (both of those: 4 atoms, 64 k-points) on 4 vCPUs (Intel Xeon), summing to 21 s.", "r²SCAN+U relaxation (4 atoms, 500 k-points, spin-polarised, 6 steps): 13 s on 16 vCPUs (AMD EPYC).", "r²SCAN+U single point with band energies, 3 runs (8 atoms, 490 k-points, spin-polarised): from 6 s (bands at 44 k-points) to 9 s (bands at 50 k-points) on 16 vCPUs (AMD EPYC), summing to 23 s.", "Together these used 26 vCPU-minutes."]}}